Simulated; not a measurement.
{"formula": "Y2Sc2O", "space_group": "P4/mmm", "property": "phonon-limited electrical resistivity", "method": {"name": "Harmonic phonons and their coupling to the electrons by linear response in r²SCAN, without spin–orbit coupling, and then the Boltzmann equation, whose result our own script scales to the converged plasma energy", "program": "dft", "known_error": "In our tests it gave 0.35 to 1.6 times the measured resistivities of 37 compounds, and typically 0.85 times."}, "notes": ["Y and Sc are ordered here on sites with like surroundings, over which a real sample may mix them at random. The resistivity is the ordered model's. Scattering by disorder is left out, and can far outweigh the phonons', so the disordered alloy's may be many times higher.", "The mesh of phonons stands for a supercell 13 Å wide. The electrons' smearing of 0.4 eV, with which the phonons were calculated, can hide a weak charge-density wave. For the sums over the Fermi surface, the phonons and their coupling were interpolated onto a much denser mesh.", "The resistivity that is given without an axis is the inverse of the conductivity's mean over directions, the mean free path is a mean too, and the plasma energy a root mean square.", "Spin fluctuations are left out, and if they are strong here they would add to the resistivity.", "In our tests on 20 superconductors, λ in r²SCAN was typically 1.5 times the value inferred from experiment."], "caution": "Some of these results are doubtful; see the notes after them.", "structure": {"cell": {"a": 5.084, "c": 4.229}, "sites": [["Y", "2e", 0, 0.5, 0.5], ["Sc", "1a", 0, 0, 0], ["Sc", "1c", 0.5, 0.5, 0], ["O", "1b", 0, 0, 0.5]], "relaxed_in": "r²SCAN", "starting_structure": "a calculated one from the Alexandria database"}, "values": {"resistivity_300K_microohm_cm": 59, "resistivity_by_axis_300K_microohm_cm": {"a": 67, "c": 48}, "resistivity_rise_300K_percent_per_K": 0.36, "resistivity_77K_microohm_cm": 10, "resistivity_of_8nm_wire_along_best_of_three_axes_300K_microohm_cm": 57, "current_weighted_mean_free_path_300K_nm": 2.7, "drude_lifetime_300K_fs": 7.3, "electronic_thermal_conductivity_by_wiedemann_franz_300K_W_per_m_K": 12, "plasma_energy_eV": 3.4, "plasma_energy_by_axis_eV": {"a": 3.2, "c": 3.7}, "root_mean_square_fermi_speed_1e6_m_per_s": 0.3, "states_of_both_spins_at_fermi_level_per_eV_per_atom": 1.03, "electron_phonon_coupling_lambda": 0.55, "transport_electron_phonon_coupling": 0.6, "phonon_energy_below_which_half_of_the_transport_coupling_lies_meV": 14, "phonon_energy_below_which_half_of_the_resistivity_at_77K_lies_meV": 12}, "ground_state": {"method": "r²SCAN", "program": "dft", "energy_above_hull_meV_per_atom": 82, "magnetic_order": "none"}, "notes_on_the_results": {"notes": ["In μΩ cm, the resistivity is 1207 times the transport coupling, λ_tr, over the square of the plasma energy in eV, times 0.96 for how fully 300 K excites the phonons, and times 0.96 for the rest: the current favours the states that scatter least, and the bands change within kT of the Fermi level. The rise with temperature and the value at 77 K are by Ziman's formula, which at 77 K lay 10 to 80% above the full Boltzmann equation in our tests.", "The mean free path is so short that a real crystal's resistivity would begin to saturate, below the value given. The wire is a square one along c, the best of three directions at right angles, whose walls scatter every electron diffusely. Wires in other directions may differ: in our two tests on cubic metals, they gave up to 7% more in NiAl, and about twice as much in ReO₃.", "The mean free path isn't scaled to the converged plasma energy, and its convergence with the mesh for the Fermi surface wasn't checked. With an eighth of the points on the mesh for the Fermi surface, the resistivity comes out within 1%, and the wire's differs by 1%. The full mesh's density of states is within 3% of the converged one. The phonons' own mesh wasn't refined. The phonons were calculated directly at none of the wavevectors that would double the primitive cell, so an instability there could be missed."]}, "run_times": {"this_property": ["r²SCAN single point, 2 runs (5 atoms): 6 s (96 k-points) and 10 s (784 k-points) on 4 vCPUs (Intel Xeon).", "r²SCAN relaxation (5 atoms, 360 k-points, 2 steps): 6 s on 4 vCPUs (AMD EPYC 9R45).", "r²SCAN DFPT electron–phonon coupling with its ground state, Boltzmann resistivity and Eliashberg equations (5 atoms, 9×9×9 k-mesh, 3×3×3 q-mesh, 20×20×20 fine k- and q-mesh): 6.2 min on 60 vCPUs (Intel Xeon).", "Together these used 6.2 vCPU-hours."]}}